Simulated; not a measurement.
{"formula": "CsGeB3O7", "space_group": "Pna2_1", "property": "relaxed structure and ground state", "method": {"name": "optB86b-vdW", "program": "VASP 6.6.1", "in_general": "The crystal is relaxed with density functional theory in VASP, a plane-wave PAW code, using optB86b-vdW, a nonlocal van der Waals functional, with spin. DFT starts from a learned potential's guess (PET-MAD or PET-OMat) where that lies near the starting structure, and from the starting structure too where the guess goes far. A few collinear magnetic orders are tried wherever a moment survives, and the relaxation keeps the starting symmetry unless such an order lowers it. All this is at 0 K, for perfectly ordered crystals, without zero-point energy, spin–orbit coupling or a Hubbard U. VASP gives the energies, forces and stresses, and our own optimiser moves the atoms and the cell, with the stress corrected for the finite cutoff."}, "values": {"volume_Å3_per_atom": 13.63, "density_g_per_cm3": 3.55, "formation_energy_eV_per_atom": -2.35, "band_gap_eV": 4.72, "least_direct_gap_eV": 4.72, "magnetic_order": "none"}, "structure": {"cell": {"a": 9.578, "b": 9.711, "c": 7.031}, "sites": [["Cs", "4a", 0.0043, 0.1713, 0], ["Ge", "4a", 0.2297, 0.3909, 0.4871], ["B", "4a", 0.0365, 0.721, 0.9512], ["B", "4a", 0.1491, 0.5674, 0.1929], ["B", "4a", 0.1733, 0.5098, 0.862], ["O", "4a", 0.0683, 0.677, 0.1471], ["O", "4a", 0.0901, 0.6165, 0.8114], ["O", "4a", 0.0995, 0.8569, 0.9123], ["O", "4a", 0.1148, 0.2584, 0.4261], ["O", "4a", 0.1835, 0.552, 0.3829], ["O", "4a", 0.1999, 0.4778, 0.0545], ["O", "4a", 0.2388, 0.4212, 0.737]], "relaxed_in": "optB86b-vdW", "starting_structure": "a measured one from the Crystallography Open Database", "before_relaxation": {"space_group": "Pna2_1", "cell": {"a": 9.542, "b": 9.823, "c": 7.009}, "sites": [["Cs", "4a", 0.0035, 0.173, 0], ["Ge", "4a", 0.2301, 0.3904, 0.4883], ["B", "4a", 0.0394, 0.7178, 0.9548], ["B", "4a", 0.1524, 0.5646, 0.1914], ["B", "4a", 0.1749, 0.5109, 0.8611], ["O", "4a", 0.0742, 0.6744, 0.1482], ["O", "4a", 0.0919, 0.6163, 0.8131], ["O", "4a", 0.1014, 0.8522, 0.9145], ["O", "4a", 0.1125, 0.2635, 0.432], ["O", "4a", 0.1875, 0.5469, 0.3796], ["O", "4a", 0.2008, 0.4781, 0.0514], ["O", "4a", 0.2386, 0.4247, 0.7342]]}}, "measured": ["Measured at an unlisted temperature: a = 9.542 Å, b = 9.823 Å and c = 7.009 Å (Kong et al., Inorganic Chemistry, 2008; COD 4306484). The relaxed volume is 0.5% smaller. In the measured cell, the relaxed fractional coordinates put every atom within 0.07 Å of its measured place."], "notes_on_the_results": {"notes": ["Relaxed CsGeB₃O₇: space group Pna2_1, 48 atoms in the primitive cell, 13.63 Å³ per atom, 3.55 g/cm³", "Neighbours: Cs has 12 O at 2.97 to 3.84 Å and 1 Ge at 3.73 Å [3 more O at 4.26 to 4.36 Å]. Ge has 4 O (2 at 1.75 and 2 at 1.78 Å) [GeO₄ tetrahedron, angles 106 to 113°]. B1 has 4 O (2 at 1.47, 1 at 1.48 and 1 at 1.50 Å). B2 and B3 have 3 O at 1.36 to 1.41 Å. O1 and O2 have 2 B at 1.36 to 1.50 Å (123 to 125° apart) and 1 Cs at 2.97 to 3.14 Å. O3 and O5 have 1 B at 1.38 to 1.48 Å, 1 Ge at 1.75 to 1.78 Å (B–O–Ge 120 to 123°) and 2 Cs at 3.08 to 3.34 Å. O4 has 1 B at 1.47 Å, 1 Ge at 1.75 Å (B–O–Ge 119°) and 1 Cs at 3.29 Å. O6 has 2 B at 1.39 and 1.41 Å (118° apart) and 2 Cs at 3.28 and 3.54 Å. O7 has 1 B at 1.38 Å, 1 Ge at 1.78 Å (B–O–Ge 135°) and 3 Cs (1 at 3.27, 1 at 3.79 and 1 at 3.84 Å). The shortest Cs–B distance is 3.36 Å.", "Formation energy: −2.350 eV per atom, from bcc Cs (space group Im-3m), Ge (space group Fd-3m), α-rhombohedral B (space group R-3m) and O₂ molecules.", "Magnetism: no moments survive from a start with parallel spins.", "Band gap (optB86b-vdW): 4.72 eV, direct, at Γ."]}, "run_times": {"this_calculation": ["The learned potential PET-MAD, first guess at the structure, which DFT may not use (48 atoms): 22 s on 4 vCPUs (AMD EPYC).", "VASP, optB86b-vdW single point, 2 runs (48 atoms): 4.1 min (12 k-points, spin-polarised, light settings) and 7.7 min (54 k-points) on 32 vCPUs.", "The learned potential PET-OMat, finite-difference Hessian to precondition DFT's relaxation (48 atoms): 13 s on 4 vCPUs (AMD EPYC).", "VASP, optB86b-vdW relaxation (48 atoms, 12 k-points, 4 steps): 9.5 min on 32 vCPUs (AMD EPYC).", "VASP, optB86b-vdW single point with band energies (48 atoms, 16 k-points, bands at 51 k-points): 13 min on 32 vCPUs (Intel Xeon).", "Together these used 18 vCPU-hours."]}}